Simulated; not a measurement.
{"formula": "Sc2PdPt", "space_group": "Fm-3m", "property": "orbital make-up of the electronic states", "method": {"name": "r²SCAN, with Löwdin's projections of the states", "program": "our DFT code", "known_error": "In our tests on 61 crystals, our DFT code and VASP agreed within 0.05 eV on a centre and 1 point on a share nine times in ten, but another choice of orbitals often changes a share by 10 to 60% of itself, and typically moves a centre by 0.1 eV, or by 0.3 for an early metal's d and 0.7 for a metal's p."}, "notes": ["Our DFT code projects the states on free atoms' orbitals, made orthogonal by Löwdin's method, and our own script averages over energy, so counts and shares are approximate.", "A shell's centre is the mean energy of the middle 80% of its filled states, over all its element's atoms, and its marks are the means around their 10% and 90% points. Its count includes its share of the bonds, so a formally empty shell has one too.", "Energies are from the Fermi level, and states are counted down to −12 eV, or −17 for Sc 3d. A shell may have gaps between its marks, so its centre is a mean and needn't be a level. Weight in a distant band can pull a mark far out, and the centre too.", "Densities of states are of both spins, and are converged to about 5%, except beside narrow peaks and in dips. Those at the Fermi level are averaged over about 0.1 eV, so beside a steep edge they take in its tail.", "The rest of the states lies in shells that aren't named, such as most elements' outer s, or in no orbital, as between the atoms. Most metals' empty p shells aren't projected on, so their neighbours' counts and shares take in part of that weight.", "The d shell of Sc is wide enough to take in part of the neighbours' states, so its weight in the filled states and at the Fermi level can be too high.", "These states are calculated without spin–orbit coupling, which would split Pt 5d."], "structure": {"cell": {"a": 6.572}, "sites": [["Sc", "8c", 0.25, 0.25, 0.25], ["Pd", "4a", 0, 0, 0], ["Pt", "4b", 0.5, 0.5, 0.5]], "relaxed_in": "r²SCAN", "starting_structure": "a calculated one from the Open Quantum Materials Database"}, "values": {"filled_shells": {"Sc 3d": {"electrons_per_atom": 1.8, "centre_eV": -2.79, "lower_mark_eV": -5.0, "upper_mark_eV": -0.3}, "Pd 4d": {"electrons_per_atom": 9.3, "centre_eV": -3.65, "lower_mark_eV": -4.8, "upper_mark_eV": -2.4}, "Pt 5d": {"electrons_per_atom": 9.0, "centre_eV": -3.94, "lower_mark_eV": -4.8, "upper_mark_eV": -2.6}}, "states_at_the_fermi_level_per_eV_per_atom": 0.56, "mean_states_per_eV_per_atom_in_ranges_from_the_fermi_level": {"−1.5 to 0 eV": 0.44, "−0.3 to 0 eV": 0.56, "0 to 0.3 eV": 0.63, "0 to 1.5 eV": 1.09}, "shares_at_the_fermi_level_percent": {"Sc 3d": 51, "Pd 4d": 10, "Pt 5d": 9, "the rest": 30}, "states_at_the_fermi_level_per_eV_per_atom_of_its_element": {"Sc 3d": 0.57, "Pd 4d": 0.22, "Pt 5d": 0.21}}, "ground_state": {"method": "r²SCAN", "program": "our DFT code", "energy_above_hull_meV_per_atom": 0, "magnetic_order": "none"}, "notes_on_the_results": {"notes": ["Within 1.5 eV of the Fermi level the density of states, per eV and atom and averaged over about 0.1 eV, is highest (1.70) at +1.40 eV. Within 1.5 eV of the Fermi level it is lowest (0.23) at −1.10 eV."]}, "run_times": {"this_property": ["Our DFT code, r²SCAN single point with density of states (4 atoms, 9×9×9 k-mesh, 17×17×17 k-mesh for the density of states): 10 s on 4 vCPUs (AMD EPYC)."]}}